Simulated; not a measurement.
{"formula": "Ca2GaSi", "space_group": "P2_1/m", "property": "orbital make-up of the electronic states", "method": {"name": "r²SCAN, with Löwdin's projections of the states", "program": "our DFT code", "known_error": "In our tests on 61 crystals, our DFT code and VASP agreed within 0.05 eV on a centre and 1 point on a share nine times in ten, but another choice of orbitals often changes a share by 10 to 60% of itself, and typically moves a centre by 0.1 eV, or by 0.3 for an early metal's d and 0.7 for a metal's p."}, "notes": ["Our DFT code projects the states on free atoms' orbitals, made orthogonal by Löwdin's method, and our own script averages over energy, so counts and shares are approximate.", "A shell's centre is the mean energy of the middle 80% of its filled states, over all its element's atoms, and its marks are the means around their 10% and 90% points. Its count includes its share of the bonds, so a formally empty shell has one too.", "Energies are from the Fermi level, and states are counted down to −17 eV. A shell may have gaps between its marks, so its centre is a mean and needn't be a level. Weight in a distant band can pull a mark far out, and the centre too.", "Densities of states are of both spins, and are converged to about 5%, except beside narrow peaks and in dips. Those at the Fermi level are averaged over about 0.1 eV, so beside a steep edge they take in its tail.", "The rest of the states lies in shells that aren't named, such as most elements' outer s, or in no orbital, as between the atoms. Most metals' empty p shells aren't projected on, so their neighbours' counts and shares take in part of that weight.", "The empty d shell of Ca is projected on for the shares, and not for the counts.", "The d shell of Ca is wide enough to take in part of the neighbours' states, so its weight at the Fermi level can be too high."], "caution": "The crystal's structure or ground state is in some doubt; see the notes after the results.", "values": {"filled_shells": {"Ga 4s": {"electrons_per_atom": 1.4, "centre_eV": -6.0, "lower_mark_eV": -8.9, "upper_mark_eV": -2.3}, "Ga 4p": {"electrons_per_atom": 3.0, "centre_eV": -1.79, "lower_mark_eV": -6.1, "upper_mark_eV": -0.3}, "Si 3p": {"electrons_per_atom": 3.6, "centre_eV": -2.04, "lower_mark_eV": -5.0, "upper_mark_eV": -0.7}}, "states_at_the_fermi_level_per_eV_per_atom": 0.37, "mean_states_per_eV_per_atom_in_ranges_from_the_fermi_level": {"−1.5 to 0 eV": 0.61, "−0.3 to 0 eV": 0.54, "0 to 0.3 eV": 0.28, "0 to 1.5 eV": 0.42}, "shares_at_the_fermi_level_percent": {"Ca 3d": 43, "Ga 4p": 34, "Si 3p": 18, "Ga 4s": 1, "the rest": 5}, "states_at_the_fermi_level_per_eV_per_atom_of_its_element": {"Ca 3d": 0.32, "Ga 4s": 0.013, "Ga 4p": 0.5, "Si 3p": 0.27}}, "structure": {"cell": {"a": 5.931, "b": 4.076, "c": 8.663, "beta": 107.2}, "sites": [["Ca", "2e", 0.2065, 0.25, 0.4276], ["Ca", "2e", 0.7144, 0.25, 0.9317], ["Ga", "2e", 0.6447, 0.25, 0.2836], ["Si", "2e", 0.1534, 0.25, 0.7834]], "relaxed_in": "r²SCAN", "starting_structure": "a calculated one from the Alexandria database"}, "ground_state": {"method": "r²SCAN", "program": "our DFT code", "energy_above_hull_meV_per_atom": 11, "magnetic_order": "none"}, "notes_on_the_results": {"notes": ["Within 1.5 eV of the Fermi level the density of states, per eV and atom and averaged over about 0.1 eV, is highest (0.85) at −1.25 eV. It stays above half of that from −2.58 to −0.78 eV, which reaches beyond those 1.5 eV. Within 1.5 eV of the Fermi level it is lowest (0.21) at +0.35 eV.", "The remaining notes are on the crystal's structure and ground state.", "The crystal lies 11 meV per atom above another structure of this formula, one from the Materials Project in space group Amm2."]}, "run_times": {"this_property": ["Our DFT code, r²SCAN single point with density of states, 2 runs (8 atoms, 315 k-points, 1,536-point k-mesh for the density of states): 26 to 27 s each on 16 vCPUs (AMD EPYC).", "Of these, the runs added for the analysis of the shells (methods run: r²SCAN) used 7.2 vCPU-minutes.", "Of these, the runs added for the analysis of the Fermi level (methods run: r²SCAN) used 6.9 vCPU-minutes.", "A calculation may also rest on runs that weren't added for it."]}}